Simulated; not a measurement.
{"conductor": "RhAl (CsCl type)", "boundary": "Σ13 (320)[001] symmetric tilt boundary", "disorientation_deg": 22.6, "series": ["The resistance of grain boundaries in RhAl (CsCl type): symmetric tilt about [001]", "The resistance of the Σ13 (320)[001] symmetric tilt boundary in cubic conductors"], "method": "Landauer transmission at zero bias between two semi-infinite perfect crystals, from plane-wave PAW DFT in our DFT code, in r²SCAN, PBEsol and LAK (the meta-GGA of Lebeda, Aschebrock and Kümmel), all on one structure. The junction's potential comes from a slab of 114 atoms, with about 15 Å or more of each crystal, k-points that span 38 Å or more, a Gaussian smearing of 0.1 eV and no search for lower electronic states. The program then solved that slab again with Fermi–Dirac occupations at 300 K, on k-points that it chose for an error of 1% in the resistance (320 inequivalent ones in r²SCAN, where the table of runs counts the first run's). Each crystal's potential comes from a bulk run of its own. The plane waves fade out smoothly around 450 eV in r²SCAN, 360 eV in PBEsol and 570 eV in LAK. The conductance per area, G, is averaged over the electrons' energies at 300 K, with the atoms at rest, and is summed over 594 inequivalent k-points in r²SCAN, which the program refined. With G₁ and G₂ the perfect crystals' ballistic conductances, the specific resistance is 1/G − (1/G₁ + 1/G₂)/2, a formula that takes the arriving electrons' directions to be randomised. 1 fΩ m² is 10⁻¹⁵ Ω m².", "structure_found_by": "The clean boundary is flat, ordered and at 0 K. 4,520 trials on interatomic potentials, ranked by the learned potential PET-MAD, proposed its forms, at the crystal's own composition. r²SCAN relaxed the best in a periodic bicrystal, whose boundaries are about 12 Å apart, and this is the lowest that ended soundly, or the simplest that ties with it. It was then set between two perfect crystals at r²SCAN's lattice, which were held at the offset of that bicrystal's grains, and r²SCAN relaxed the 18 Å between them again, in a slab with about 7 Å or more of each.", "tests": "On 15 ordered grain boundaries in 11 conductors, 25 Å of each crystal in the slab changed the resistance by at most 0.5%. Relaxing a region about 10 Å thicker around each of those boundaries changed its resistance by at most 2%. As a second code, SIESTA with TBtrans repeated 200 of our smaller ordered boundaries in PBEsol, on the same structures and by the same formula. Of those, 95 had a guest, and 183 were drawn at random. It gave no result on 2 more. Our DFT code's whole resistance differed from SIESTA's by a median 1.3%, and by at most 20%.", "lab_check": "We found no usable measurement of the resistance of a boundary or fault in such a compound. On elemental metals' clean boundaries this method missed its lab check, as in earlier studies, since real polycrystals resisted up to several times as much.", "results": {"r²SCAN": {"specific_resistance_fOhm_m2": 3.98, "conductance_per_fOhm_m2": 0.158, "perfect_crystal's_ballistic_conductance_per_fOhm_m2": 0.425, "percent_of_channels_reflected": 62.8, "program's_estimate_of_the_k_sum's_error_in_the_conductance_percent": 0.7}, "PBEsol": {"specific_resistance_fOhm_m2": 3.82, "conductance_per_fOhm_m2": 0.1634, "perfect_crystal's_ballistic_conductance_per_fOhm_m2": 0.435, "percent_of_channels_reflected": 62.4, "program's_estimate_of_the_k_sum's_error_in_the_conductance_percent": 0.7}, "LAK": {"specific_resistance_fOhm_m2": 4.31, "conductance_per_fOhm_m2": 0.1483, "perfect_crystal's_ballistic_conductance_per_fOhm_m2": 0.411, "percent_of_channels_reflected": 63.9, "program's_estimate_of_the_k_sum's_error_in_the_conductance_percent": 0.7}}, "range_across_methods_as_percent_of_their_mean": 12.1, "resistivity_that_one_such_boundary_across_a_line_every_10_nm_would_add_uOhm_cm": {"r²SCAN": 39.8, "PBEsol": 38.2, "LAK": 43.1}, "copper_calculated_likewise": {"boundary": "Σ5 (210)[001] symmetric tilt boundary", "specific_resistance_fOhm_m2": {"r²SCAN": 0.142, "PBEsol": 0.14, "LAK": 0.146}, "this_boundary's_over_that": {"r²SCAN": 28, "PBEsol": 27, "LAK": 30}}, "the_boundary": {"about": "In r²SCAN, for the clean boundary in the periodic bicrystal. A bond joins unlike atoms within 3.22 Å. An atom is disturbed if its neighbours lie, as a root mean square, over a tenth of the shortest bond from their places in either grain.", "lattice_constants_A": [2.979, 2.979, 2.979], "energy_J_m2": 1.682, "excess_volume_A3_per_A2": 0.47, "repeat's_area_A2": 32.0, "the_boundary's_plane_is": "no mirror or glide plane", "disturbed_atoms_per_nm2": 37.5, "net_bonds_missing_per_nm2": 12.5, "shortest_distances_A": {"bicrystal": {"Al–Al": 2.59, "Al–Rh": 2.47, "Rh–Rh": 2.62}, "bulk": {"Al–Al": 2.98, "Al–Rh": 2.58, "Rh–Rh": 2.98}}}, "its_electrons": {"method": "r²SCAN", "percent_reflected_at_0.15_eV_below_the_Fermi_level_at_it_and_0.15_eV_above": [64, 63, 64], "least_and_most_Bader_charge_e": {"between_the_crystals": {"Al": [1.76, 2.17], "Rh": [-2.55, -1.78]}, "in_the_lower_crystal": {"Al": 2.15, "Rh": -2.15}}}, "structure": {"repeat_in_the_plane_A": [[2.9785, 0.0, 0.0], [0.0, 10.7393, 0.0]], "lower_crystal": {"fills_the_heights_below_A": 3.222, "vectors_A": [[2.9785, 0.0, 0.0], [0.0, 10.7393, 0.0], [0.0, 4.1305, 0.8261]], "atoms_A": [["Rh", 0.0, 7.451, 3.841], ["Al", 1.489, 7.038, 5.906]]}, "atoms_between_A": [["Al", 1.489, 5.386, 3.41], ["Rh", 0.0, 7.465, 3.828], ["Al", 1.489, 9.539, 4.264], ["Rh", 0.0, 0.849, 4.679], ["Al", 1.489, 2.901, 5.097], ["Rh", 0.0, 4.982, 5.45], ["Al", 1.489, 7.072, 5.871], ["Rh", 0.0, 9.139, 6.325], ["Al", 1.489, 0.455, 6.81], ["Rh", 0.0, 2.501, 7.155], ["Al", 1.489, 4.578, 7.49], ["Rh", 0.0, 6.656, 7.863], ["Al", 1.489, 8.753, 8.433], ["Rh", 0.0, 0.089, 8.897], ["Al", 1.489, 2.117, 9.397], ["Rh", 0.0, 4.231, 9.516], ["Al", 1.489, 6.301, 9.908], ["Rh", 0.0, 8.209, 10.369], ["Al", 1.489, 10.526, 11.126], ["Al", 1.489, 4.106, 11.535], ["Rh", 0.0, 1.99, 11.582], ["Al", 1.489, 7.165, 12.724], ["Rh", 0.0, 9.256, 12.768], ["Rh", 0.0, 5.016, 13.395], ["Al", 1.489, 2.792, 13.778], ["Rh", 0.0, 0.853, 14.311], ["Al", 1.489, 9.544, 14.701], ["Rh", 0.0, 7.44, 15.06], ["Al", 1.489, 5.387, 15.43], ["Rh", 0.0, 3.333, 15.895], ["Al", 1.489, 1.254, 16.264], ["Rh", 0.0, 9.913, 16.767], ["Al", 1.489, 7.84, 17.087], ["Rh", 0.0, 5.784, 17.543], ["Al", 1.489, 3.719, 17.926], ["Rh", 0.0, 1.653, 18.369], ["Al", 1.489, 10.324, 18.782], ["Rh", 0.0, 8.25, 19.195], ["Al", 1.489, 6.189, 19.591], ["Rh", 0.0, 4.123, 20.012], ["Al", 1.489, 2.06, 20.42], ["Rh", 0.0, 10.729, 20.84]], "upper_crystal": {"fills_the_heights_above_A": 21.042, "vectors_A": [[-2.9785, 0.0, 0.0], [0.0, -10.7393, 0.0], [0.0, -4.1305, 0.8261]], "atoms_A": [["Rh", 2.979, 3.289, 15.879], ["Al", 1.489, 3.702, 17.944]]}}, "run_times": ["r²SCAN relaxation between two leads, in our DFT code (76 atoms): 11 s on one H200.", "r²SCAN transmission in our DFT code (114 atoms): 260 s on one H100.", "PBEsol transmission in our DFT code (114 atoms): 166 s on one H200.", "LAK transmission in our DFT code (114 atoms): 454 s on one H200."]}